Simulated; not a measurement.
{"material": "bilayer SiP₂S₆", "family": "van der Waals bilayers", "design": {"layer": "SiP2S6"}, "joint": "bilayer SiP₂S₆", "method": "Two layers in vacuum, at 0 K, with their atoms and lattice relaxed in r²SCAN+rVV10 (PAW, 500 eV, and 700 eV for the lattice). They are also pressed up to 1.2 Å closer and relaxed again, and the lower minimum is kept. Stiffnesses are those between the layers' centres of mass, with each plane of atoms free to move as a whole, and that for shear is the mean of two directions. The parted layers keep the joint's lattice. Where a crystal has two unlike gaps that alternate, only one is calculated. Band gaps are found on a k-mesh, where any spin–orbit shift is r²SCAN's, and any shift to HSE06 is interpolated from a mesh that may be coarser. Energies and forces have no spin–orbit coupling or dipole correction. No other stacking, magnetic order or charge-density wave is sought.", "check_against_measurements": {"summary": "Against the shear modes of few-layer graphene, hBN and 18 stacks of chalcogenides, measured by Raman scattering or pump and probe, the mean shear stiffness was 38% off in a change between two of them, and it met the check's bar only without Bi₂Te₃ (Zhao et al., 2014), which had been set aside beforehand. It was too low in every case, and by 26 to 62% in the tellurides, among them MnBi₂Te₄ (Bartram et al., 2022), the only magnet or ternary, and one crystal's softer direction was threefold off (Froehlicher et al., 2017). Against breathing modes the normal stiffness was too low in 17 of 20 crystals, and most of its error is from Bi₂Te₃ and MnBi₂Te₄, whose measurements others contradict. The gap was 0.15 Å wider on average than 26 bulk crystals' (Crystallography Open Database), or 0.08 Å without the four whose outermost atoms are pnictogens. The work of separation missed its bar, and at 0.19 J/m² off in a change did no better than predicting none.", "properties": {"shear stiffness": {"bar": "met", "least_change_taken_as_resolved": "40%"}, "normal stiffness": {"bar": "missed, with an error in a change of 76% on all 20 crystals, against a bar of 28%, and 104% for predicting no change", "least_change_taken_as_resolved": "80%"}, "gap between the layers": {"bar": "missed, with an error in a change of 0.33 Å, against a bar of 0.15, and 0.64 for predicting no change", "least_change_taken_as_resolved": "0.35 Å"}}, "failed": {"work of separation": "an error in a change of 0.19 J/m², against a bar of 0.10 and 0.19 for predicting no change"}}, "start": "The layers began as they lie in a library's structure of the crystal, which a learned potential had relaxed. The library doesn't list that structure as measured. Their gap began at 3.63 Å. Once relaxed, they were pressed 1.2 Å closer and relaxed again, which led to the same energy, within 0.002 J/m².", "spins": "The calculation has no spin polarisation.", "k_mesh": [11, 11], "values": {"normal_stiffness_GPa_per_nm": 58.3, "breathing_mode_per_cm": 45.3, "breathing_mode_share_of_rigid_motion": 1.0, "shear_stiffness_GPa_per_nm": 12.2, "shear_modes_per_cm": [20.7, 20.7], "gap_between_outermost_nuclei_angstrom": 3.254, "nearest_atoms": "S–S", "nearest_distance_angstrom": 3.72, "work_of_separation_J_per_m2": 0.266, "rigid_pull_angstrom_and_J_per_m2": [[-0.3595, 0.0573], [-0.1795, 0.0118], [0.0005, 0.0], [0.1805, 0.008], [0.3605, 0.0266], [0.5405, 0.0498], [0.7205, 0.0741], [0.9005, 0.0973], [1.0805, 0.1186]], "one_layer_as_it_lies_in_the_joint": {"method": "HSE06 without spin–orbit coupling", "band_gap_eV": 2.82}, "bilayer": {"method": "HSE06 without spin–orbit coupling", "band_gap_eV": 2.67}}, "structure_before_relaxing": {"lattice_angstrom": [[5.8836, 0.0, 0.0], [-2.9418, 5.0954, 0.0], [0.0, 0.0, 25.92]], "symbols": ["Si", "S", "S", "S", "S", "S", "S", "P", "P", "Si", "S", "S", "S", "S", "S", "S", "P", "P"], "positions_angstrom": [[0.0, 0.0, 9.586], [0.808, 1.57, 8.024], [-1.986, 3.611, 8.024], [-0.812, 1.573, 11.144], [-1.173, 5.011, 11.144], [1.985, 3.606, 11.144], [1.178, 5.01, 8.024], [0.0, 3.397, 8.496], [0.0, 3.397, 10.669], [2.942, 1.698, 16.337], [3.749, 3.269, 14.776], [3.898, 0.214, 14.776], [2.13, 3.272, 17.896], [4.71, 1.615, 17.896], [1.985, 0.209, 17.896], [1.178, 1.613, 14.776], [0.0, 0.0, 15.247], [0.0, 0.0, 17.42]], "layer": [0, 0, 0, 0, 0, 0, 0, 0, 0, 1, 1, 1, 1, 1, 1, 1, 1, 1]}, "structure": {"lattice_angstrom": [[5.8129, 0.0, 0.0], [-2.9064, 5.0341, 0.0], [0.0, 0.0, 25.92]], "symbols": ["Si", "S", "S", "S", "S", "S", "S", "P", "P", "Si", "S", "S", "S", "S", "S", "S", "P", "P"], "positions_angstrom": [[0.0, 0.0, 9.785], [0.841, 1.561, 8.246], [-1.975, 3.525, 8.246], [-0.844, 1.558, 11.334], [-1.135, 4.986, 11.334], [1.979, 3.524, 11.334], [1.134, 4.982, 8.246], [0.0, 3.356, 8.719], [0.0, 3.356, 10.872], [2.906, 1.678, 16.139], [3.749, 3.231, 14.588], [3.83, 0.171, 14.588], [2.065, 3.241, 17.673], [4.681, 1.625, 17.673], [1.974, 0.168, 17.673], [1.14, 1.631, 14.588], [0.0, 0.0, 15.041], [0.0, 0.0, 17.196]], "layer": [0, 0, 0, 0, 0, 0, 0, 0, 0, 1, 1, 1, 1, 1, 1, 1, 1, 1]}, "run_times": ["r²SCAN+rVV10 relaxation of the lattice in the DFT code, 2 runs (18 atoms): 160 to 169 s each on 16 vCPUs (AMD EPYC).", "r²SCAN+rVV10 relaxation, 3 runs (9 to 18 atoms): 23 to 36 s each on 16 vCPUs (AMD EPYC, Intel Xeon).", "r²SCAN+rVV10 single points, 9 runs (18 atoms): 52 to 579 s each on 16 vCPUs (AMD EPYC, Intel Xeon).", "r²SCAN+rVV10 band edges, 4 runs (9 to 18 atoms): 5 to 24 s each on 16 vCPUs (AMD EPYC, Intel Xeon).", "HSE06 band edges, 2 runs (9 to 18 atoms): 42 to 255 s each on 16 vCPUs (AMD EPYC)."]}